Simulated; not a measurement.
{"formula": "CaZn2As2", "space_group": "P-3m1", "property": "Seebeck coefficient against doping and temperature", "of": {"carriers": "holes"}, "method": {"name": "Boltzmann equation at a constant relaxation time, on HSE06's bands with spin–orbit coupling, as our own script fitted them to its levels and r²SCAN's", "program": "The DFT code and BoltzTraP2 26.3.1", "known_error": "In our tests on 16 doped crystals with gaps under 1 eV in r²SCAN, it missed 66 measured coefficients by 20 μV/K in the median, and nine in ten by under 70."}, "notes": ["BoltzTraP2 interpolated the bands from 628 k-points that symmetry leaves distinct, and misses further points near the edges by about 1 meV.", "Each mass is that of one parabolic band with as many holes and the same conductivity or Seebeck coefficient.", "The values without an axis are for grains of all orientations side by side.", "While one sign of carrier conducts, the coefficient depends on how the relaxation time changes with energy, and not on its length. The second set of values has scattering in proportion to the density of states, which in doped crystals missed measurements by more, nearly always falling short, and sometimes had the wrong sign.", "Doping only moves the Fermi level in the static crystal's bands, which is crude at 10²¹ per cm³. Phonon drag and polarons are left out, and whether the crystal can be so doped or so heated isn't calculated."], "caution": "Some of these results are doubtful; see the notes after them.", "structure": {"cell": {"a": 4.146, "c": 6.99}, "sites": [["Ca", "1a", 0, 0, 0], ["Zn", "2d", "1/3", "2/3", 0.3691], ["As", "2d", "1/3", "2/3", 0.7404]], "relaxed_in": "r²SCAN", "starting_structure": "a measured one from the Crystallography Open Database"}, "values": {"net_doping_per_cm3": [1e+18, 1e+19, 1e+20, 1e+21], "seebeck_coefficient_microvolt_per_K": {"300 K": [368, 197, 74, null], "600 K": [493, 301, 139, null], "900 K": [561, 370, 193, 80]}, "seebeck_coefficient_with_scattering_by_density_of_states_microvolt_per_K": {"300 K": [267, 110, 35, null], "600 K": [395, 210, 74, null], "900 K": [468, 276, 113, 32]}, "seebeck_coefficient_by_axis_microvolt_per_K": {"a": {"300 K": [359, 189, 73, null], "600 K": [486, 295, 136, null], "900 K": [555, 365, 190, 80]}, "c": {"300 K": [404, 221, 79, null], "600 K": [512, 317, 146, null], "900 K": [577, 381, 200, 79]}}, "conductivity_over_relaxation_time_1e18_per_ohm_m_s": {"300 K": [0.086, 0.8, 6.9, null], "600 K": [0.074, 0.73, 6.6, null], "900 K": [0.067, 0.67, 6.2, 51]}, "conductivity_over_relaxation_time_by_axis_1e18_per_ohm_m_s": {"a": {"300 K": [0.1, 0.91, 7.4, null], "600 K": [0.082, 0.79, 7.0, null], "900 K": [0.072, 0.71, 6.6, 53]}, "c": {"300 K": [0.056, 0.58, 6.0, null], "600 K": [0.059, 0.59, 5.8, null], "900 K": [0.057, 0.57, 5.6, 48]}}, "undoped_seebeck_coefficient_microvolt_per_K": {"600 K": -252, "900 K": -215}, "undoped_seebeck_coefficient_with_scattering_by_density_of_states_microvolt_per_K": {"600 K": 478, "900 K": 266}, "undoped_seebeck_coefficient_by_axis_microvolt_per_K": {"a": {"600 K": -393, "900 K": -330}, "c": {"600 K": 566, "900 K": 430}}, "undoped_conductivity_over_relaxation_time_1e18_per_ohm_m_s": {"600 K": 6.5e-05, "900 K": 0.0062}, "undoped_conductivity_over_relaxation_time_by_axis_1e18_per_ohm_m_s": {"a": {"600 K": 8.4e-05, "900 K": 0.0079}, "c": {"600 K": 2.9e-05, "900 K": 0.0028}}, "undoped_carriers_of_each_sign_per_cm3": {"600 K": 370000000000000.0, "900 K": 3.8e+16}, "fermi_level_below_the_valence_band_top_eV": {"300 K": [-0.04, 0.03, 0.16, null], "600 K": [-0.15, -0.02, 0.14, null], "900 K": [-0.29, -0.11, 0.11, 0.49]}, "conductivity_mass_in_electron_masses": {"300 K": [0.33, 0.35, 0.41, null], "600 K": [0.38, 0.39, 0.43, null], "900 K": [0.42, 0.42, 0.45, 0.55]}, "seebeck_mass_in_electron_masses": {"300 K": [0.38, 0.43, 0.55, null], "600 K": [0.5, 0.51, 0.59, null], "900 K": [0.58, 0.59, 0.65, 0.92]}, "highest_power_factor_over_relaxation_time_1e10_W_per_m_K2_s": {"300 K": 4.4, "600 K": 16, "900 K": 33}, "doping_at_that_power_factor_per_cm3": {"300 K": 8e+20, "600 K": 9e+20, "900 K": 9e+20}, "seebeck_coefficient_at_that_power_factor_microvolt_per_K": {"300 K": 32, "600 K": 59, "900 K": 86}, "with_a_coefficient_of_at_least_100_microvolt_per_K": {"highest_power_factor_over_relaxation_time_1e10_W_per_m_K2_s": {"300 K": 4.1, "600 K": 13, "900 K": 32}, "doping_at_that_power_factor_per_cm3": {"300 K": 5e+19, "600 K": 2e+20, "900 K": 6e+20}, "seebeck_coefficient_at_that_power_factor_microvolt_per_K": {"300 K": 109, "600 K": 101, "900 K": 101}}, "gap_of_these_bands_eV": 1.18}, "ground_state": {"method": "r²SCAN", "program": "dft", "energy_above_hull_meV_per_atom": 0, "magnetic_order": "none"}, "notes_on_the_results": {"notes": ["The bands are r²SCAN's, corrected by a fit to HSE06's own levels at 48 k-points. Near the edges the fit misses a point that is left out of it by about 2 meV, on average.", "The bands have a gap of 1.18 eV, against a gap of 0.78 eV in r²SCAN with spin–orbit coupling.", "Within 0.3 eV of their top, the valence bands have maxima at Γ (one valley) and at Γ (one valley, 0.06 eV lower).", "The undoped values hang on the gap, and the coefficient above all on the assumption that electrons and holes have the same relaxation time. At 600 and 900 K the two sets disagree even in its sign, so the bands alone don't settle it. At 600 and 900 K they hold only for a perfect crystal, since a real one's defects can outnumber so few carriers. At 600 K the coefficient can be tens of μV/K off, since the sums count no state over 18 kT from the Fermi level. At 300 K the gap is too wide for the sums to give them.", "A null Seebeck coefficient at one doping is where the Fermi level would lie over 0.5 eV beyond the gap, which wasn't calculated.", "The highest power factor is sought among the dopings of 10¹⁷ to 10²¹ per cm³ that give the coefficient the carriers' own sign, and leave the Fermi level within 0.5 eV of the gap. At 300, 600 and 900 K its coefficient is under 100 μV/K in size, so the carriers' own conduction of heat would leave a poor thermoelectric.", "The remaining notes are on the crystal's structure and ground state.", "At its size, the gap in r²SCAN is typically 20 to 40% too narrow, by our tests, and can be under half the real one."]}, "run_times": {"this_property": ["r²SCAN+SOC single point with band energies, 7 runs (5 atoms, 240 k-points): from 8 s (bands at 42 k-points) to 22 s (bands at 109 k-points) on 16 vCPUs (AMD EPYC), summing to 1.7 min.", "r²SCAN+SOC single point with band energies, 2 runs (5 atoms, 240 k-points): 15 s (bands at 12 k-points) and 15 s (bands at 13 k-points) on 4 vCPUs (AMD EPYC).", "Gaussian-process model of a hybrid's correction to the bands, 3 runs: 1 to 2 s each on 4 vCPUs (Intel Xeon), summing to 5 s.", "HSE06+SOC single point with band energies, 2 runs (5 atoms, 75 k-points, light settings): 50 s (bands at 20 k-points) and 52 s (bands at 16 k-points) on 16 vCPUs (AMD EPYC).", "BoltzTraP2, band interpolation and Boltzmann transport (5 atoms, 6 bands, 628 irreducible k-points): 33 s on 4 vCPUs (Intel Xeon).", "BoltzTraP2, band interpolation and search for valleys (5 atoms, 6 bands, 628 irreducible k-points): 31 s on 4 vCPUs (Intel Xeon).", "Together these used 61 vCPU-minutes."]}}